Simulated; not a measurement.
{"formula": "BaMg2Si2", "space_group": "I4/mmm", "property": "Seebeck coefficient against doping and temperature", "of": {"carriers": "holes"}, "method": {"name": "Boltzmann equation at a constant relaxation time, on HSE06's bands with spin–orbit coupling, as our own script fitted them to its levels and r²SCAN's", "program": "The DFT code and BoltzTraP2 26.3.1", "known_error": "In our tests on five undoped semimetals at 300 K, it had the wrong sign in two, and missed the measured coefficients by 8 to 79 μV/K, while it gave another, Fe₂VAl, a false gap of about 1 eV. In later tests with the DFT code on ScAs and WSi₂, whose bands overlap by over 1 eV, it had the right signs, and missed their small coefficients by up to 7 μV/K. Our only test on a doped crystal whose bands overlap by over 0.1 eV in r²SCAN was Cu₃SbSe₄, which is really a semiconductor, and there it missed measured coefficients by up to 370 μV/K."}, "notes": ["BoltzTraP2 interpolated the bands from 737 k-points that symmetry leaves distinct, and misses further points near the edges by about 3 meV.", "Each mass is that of one parabolic band with as many holes and the same conductivity or Seebeck coefficient. Those are of the holes alone, and count the undoped crystal's own among them.", "The values without an axis are for grains of all orientations side by side.", "While one sign of carrier conducts, the coefficient depends on how the relaxation time changes with energy, and not on its length. The second set of values has scattering in proportion to the density of states, which in doped crystals missed measurements by more, nearly always falling short, and sometimes had the wrong sign. Among undoped semimetals it had the measured sign in CoSi, NbP, NbAs, TaAs and ScAs, but on r²SCAN's bands not in Fe₂VAl.", "Doping only moves the Fermi level in the static crystal's bands, which is crude at 10²¹ per cm³. Phonon drag and polarons are left out, and whether the crystal can be so doped or so heated isn't calculated."], "caution": "Some of these results are doubtful; see the notes after them.", "values": {"net_doping_per_cm3": [1e+18, 1e+19, 1e+20, 1e+21], "seebeck_coefficient_microvolt_per_K": {"300 K": [5, 5, 6, 11], "600 K": [8, 8, 11, 25], "900 K": [4, 5, 9, 34]}, "seebeck_coefficient_with_scattering_by_density_of_states_microvolt_per_K": {"300 K": [8, 8, 8, -1], "600 K": [10, 10, 10, 7], "900 K": [12, 12, 12, 13]}, "seebeck_coefficient_by_axis_microvolt_per_K": {"a": {"300 K": [2, 2, 3, 10], "600 K": [5, 6, 8, 22], "900 K": [8, 8, 11, 31]}, "c": {"300 K": [15, 16, 16, 15], "600 K": [18, 18, 22, 33], "900 K": [-7, -6, 3, 44]}}, "conductivity_over_relaxation_time_1e18_per_ohm_m_s": {"300 K": [76, 76, 77, 99], "600 K": [78, 78, 79, 100], "900 K": [84, 84, 85, 100]}, "conductivity_over_relaxation_time_by_axis_1e18_per_ohm_m_s": {"a": {"300 K": [88, 88, 88, 110], "600 K": [91, 91, 91, 110], "900 K": [95, 95, 96, 110]}, "c": {"300 K": [51, 51, 54, 76], "600 K": [54, 54, 55, 77], "900 K": [61, 61, 62, 80]}}, "undoped_seebeck_coefficient_microvolt_per_K": {"300 K": 5, "600 K": 8, "900 K": 4}, "undoped_seebeck_coefficient_with_scattering_by_density_of_states_microvolt_per_K": {"300 K": 8, "600 K": 10, "900 K": 12}, "undoped_seebeck_coefficient_by_axis_microvolt_per_K": {"a": {"300 K": 2, "600 K": 5, "900 K": 8}, "c": {"300 K": 15, "600 K": 18, "900 K": -7}}, "undoped_conductivity_over_relaxation_time_1e18_per_ohm_m_s": {"300 K": 76, "600 K": 78, "900 K": 84}, "undoped_conductivity_over_relaxation_time_by_axis_1e18_per_ohm_m_s": {"a": {"300 K": 88, "600 K": 91, "900 K": 95}, "c": {"300 K": 51, "600 K": 54, "900 K": 61}}, "undoped_carriers_of_each_sign_per_cm3": {"300 K": 3.6e+20, "600 K": 3.9e+20, "900 K": 4.6e+20}, "fermi_level_below_the_valence_band_top_eV": {"300 K": [0.25, 0.26, 0.27, 0.44], "600 K": [0.25, 0.26, 0.27, 0.44], "900 K": [0.26, 0.26, 0.27, 0.43]}, "conductivity_mass_in_electron_masses": {"300 K": [0.25, 0.25, 0.25, 0.33], "600 K": [0.26, 0.26, 0.27, 0.34], "900 K": [0.29, 0.29, 0.29, 0.36]}, "seebeck_mass_in_electron_masses": {"300 K": [0.73, 0.73, 0.74, 0.66], "600 K": [0.74, 0.74, 0.74, 0.76], "900 K": [0.75, 0.75, 0.76, 0.8]}, "highest_power_factor_over_relaxation_time_1e10_W_per_m_K2_s": {"300 K": 1.6, "600 K": 6.1, "900 K": 12}, "doping_at_that_power_factor_per_cm3": {"300 K": 7e+20, "600 K": 1e+21, "900 K": 1e+21}, "seebeck_coefficient_at_that_power_factor_microvolt_per_K": {"300 K": 13, "600 K": 25, "900 K": 34}, "overlap_of_these_bands_eV": 0.63}, "structure": {"cell": {"a": 4.652, "c": 11.024}, "sites": [["Ba", "2a", 0, 0, 0], ["Mg", "4d", 0, 0.5, 0.25], ["Si", "4e", 0, 0, 0.3878]], "relaxed_in": "r²SCAN", "starting_structure": "a measured one from the Crystallography Open Database"}, "ground_state": {"method": "r²SCAN", "program": "dft", "energy_above_hull_meV_per_atom": 0, "magnetic_order": "none"}, "notes_on_the_results": {"notes": ["The bands are r²SCAN's, corrected by a fit to HSE06's own levels at 80 k-points. Near the edges the fit misses a point that is left out of it by about 10 meV, on average.", "The bands have an overlap of 0.63 eV, against an overlap of 0.60 eV in r²SCAN with spin–orbit coupling. A narrow gap or an overlap can change much with the method, and these results with it.", "Within 0.3 eV of their top, the valence bands have maxima at a point near k = (0.26, 0, 1) (4 valleys) and at the zone-boundary point k = (0, 0, 1) (one valley, 0.17 eV lower). Here k is in the reciprocal axes of the conventional cell. Valleys with a barrier of under 15 meV between them count as one.", "If the real crystal has a gap, even HSE06 may leave it too narrow or closed, since the structure was relaxed without one, which can move the bonds that set it.", "The undoped crystal's own electrons and holes change the coefficient by 10 μV/K or more up to 10²⁰ per cm³ at 300 K, up to 10²¹ at 600 K and up to 10²¹ at 900 K, and the second set's often at heavier doping and lower temperature too. Those values hang on the overlap, and on giving electrons and holes the same relaxation time.", "The undoped values hang on the overlap, and the coefficient above all on the assumption that electrons and holes have the same relaxation time.", "The highest power factor is sought among the dopings of 10¹⁷ to 10²¹ per cm³ that give the coefficient the carriers' own sign, and leave the Fermi level within 0.5 eV of the overlap. At 600 and 900 K it is still rising at one of those limits. At 300, 600 and 900 K its coefficient is under 100 μV/K in size, so the carriers' own conduction of heat would leave a poor thermoelectric.", "The remaining notes are on the crystal's structure and ground state.", "Learned potentials relaxed some other structures of this formula and put them higher, and DFT didn't calculate them, so one may still be lower."]}, "run_times": {"this_property": ["r²SCAN+SOC single point with band energies, 8 runs (5 atoms, 512 k-points): from 6 s (bands at 4 k-points) to 22 s (bands at 258 k-points) on 16 vCPUs (AMD EPYC), summing to 1.7 min.", "Gaussian-process model of a hybrid's correction to the bands, 4 runs: 1 to 2 s each on 4 vCPUs, summing to 6 s.", "HSE06+SOC single point with band energies, 3 runs (5 atoms, 75 k-points, light settings): from 3.9 min (bands at 20 k-points) to 5.7 min (bands at 28 k-points) on 16 vCPUs (AMD EPYC), summing to 14 min.", "BoltzTraP2, band interpolation and Boltzmann transport (5 atoms, 5 bands, 737 irreducible k-points): 24 s on 4 vCPUs (AMD EPYC).", "BoltzTraP2, band interpolation and search for valleys (5 atoms, 5 bands, 737 irreducible k-points): 21 s on 4 vCPUs (AMD EPYC).", "Together these used 4.1 vCPU-hours."]}}